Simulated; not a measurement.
{"formula": "Dy2Ti3Si4", "space_group": "P4_12_12", "property": "Bader charges", "method": {"name": "r²SCAN, with Bader's analysis of the density", "program": "our DFT code", "known_error": "In our tests on ten compounds of lanthanides with 4f in the core, our DFT code's charge on the lanthanide was 0.03 to 0.08 e higher than VASP's, and no other element's differed by more."}, "notes": ["Sites are numbered by element in the order of the structure's list, and are given only where an element's atoms differ by 0.05 e or more.", "A Bader charge is not an oxidation state: in a salt it's usually smaller, and in an alloy it also counts how the atoms share the space.", "Our own script averages the atoms' charges, and gives any maximum of the density on a bond between two like atoms of a non-metal or metalloid to those atoms.", "Electrons between the atoms, as in an electride, count as an atom's unless the density has a maximum there.", "The remaining notes are on the crystal's structure and ground state.", "Dy is calculated as trivalent, with its 4f electrons held in the core, so their moment and levels are left out. Its PAW file is pslibrary's, regenerated with an added f projector that was set by agreement with VASP.", "r²SCAN can give a metal moments that are too large, or that the real one lacks, and can choose the wrong order."], "structure": {"cell": {"a": 7.044, "c": 12.929}, "sites": [["Dy", "8b", 0.0007, 0.3405, 0.0338], ["Ti", "4a", 0.6718, 0.6718, 0], ["Ti", "8b", -0.0082, 0.8469, 0.124], ["Si", "8b", 0.0475, 0.7096, 0.9357], ["Si", "8b", 0.1299, 0.204, 0.8162]], "relaxed_in": "r²SCAN", "starting_structure": "a measured one from the Crystallography Open Database"}, "values": {"mean_charges_e": {"Dy": 1.42, "Ti": 1.21, "Si": -1.62}, "charges_of_unlike_sites_e": {"Ti1": 1.17, "Ti2": 1.23}, "mean_basin_volumes_Å3": {"Dy": 16.3, "Ti": 11.6, "Si": 23.2}}, "ground_state": {"method": "r²SCAN", "program": "our DFT code", "energy_above_hull_meV_per_atom": 0, "magnetic_order_without_4f_moments": "ferromagnetic"}, "run_times": {"this_property": ["Our DFT code, r²SCAN single point with Bader charges (36 atoms, 144 k-points, spin-polarised): 4.0 min on 16 vCPUs (AMD EPYC)."]}}